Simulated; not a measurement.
{"material": "amorphous Ta₀.₈Hf₀.₂O₂.₄ on 4H-SiC", "family": "amorphous insulators on GaN and silicon carbide", "design": {"channel": "4H-SiC", "host": "Ta", "guest": "Hf", "share": 0.2, "nitrogen": 0}, "what": "one periodic stack of amorphous Ta₀.₈Hf₀.₂O₂.₄ and 4H-SiC(0001), with two interfaces", "formula": "Hf5Ta20C120H24O72Si120", "method": "Quenched from the melt with the learned potential PET-MAD, and partly relaxed in r²SCAN with the channel's inner planes held. The barriers use this stack's line-up, HSE06 edges for the channel, and dielectric-dependent PBE0 edges for the vibrating glass. The channel is two mirrored halves, whose backs are capped with hydrogen and face each other across a gap.", "check_against_measurements": {"summary": "Barriers for holes were compared with 18 photoemission values from three groups, mostly of simple oxides on GaN. A change of insulator within one group's values was 0.63 eV off, against 1.03 eV for predicting no change, but among the metal oxides alone it was hardly better than predicting no change. Barriers for electrons failed the same check (1.6 eV off, no better than no change), and oxynitrides, the interface's own dipole and the other properties are unchecked.", "properties": {"barrier for holes": {"bar": "missed, with an error in a change of 0.63 eV, where 0.5 was allowed and predicting no change gives 1.03", "least_change_taken_as_resolved": "0.65 eV"}}, "failed": {"barrier for electrons": "an error in a change of 1.63 eV, against a bar of 0.50 and 1.60 for predicting no change"}}, "known_limit": "Against 12 measured cases on GaN and SiC, ten of this method's conduction edges were within about 0.8 eV, as often high as low. MgO's was about 3 eV too low, and that of an oxide of Al and Ti 1.5 eV too high. So a change in the barrier for electrons between insulators was no better than predicting none.", "caveats": ["By our own rule, a cell is partly crystallised if its cations' strongest Bragg peak is over half a perfect crystal's. Glassy ones have 0.15 to 0.4 of it, and some lie between.", "The hybrid's gaps of these glasses can miss those of real films by about 2 eV either way. Silica's is 9.9 eV against a measured 8.9 (Afanas'ev and Stesmans, 2000), and MgO's barriers on GaN are 2.3 eV for holes and 0.1 for electrons, against a measured 1.2 and 2.8 (Supardan and colleagues, 2019)."], "quench_ps": 13.8, "partly_crystallised": false, "strongest_bragg_peak_of_the_cations": 0.404, "barriers_ev": {"electrons": 0.381, "holes": 2.238}, "r2scan_gap_at_one_k_point_ev": 2.341, "largest_force_left_ev_angstrom": 0.078, "structure_from_learned_potential": {"lattice_angstrom": [[9.228, 5.328, 0.0], [-9.228, 5.328, 0.0], [0.0, 0.0, 43.454]], "sites_fractional": [["Si", 0.0061, 0.5082, 0.6322], ["Si", 0.1654, 0.8391, 0.6315], ["Si", 0.9967, 0.9994, 0.6291], ["Si", 0.1643, 0.3345, 0.6296], ["Si", 0.3328, 0.6704, 0.6301], ["Si", 0.3319, 0.1668, 0.6313], ["Si", 0.4996, 0.5043, 0.6297], ["Si", 0.6659, 0.8378, 0.6288], ["Si", 0.5024, 0.0078, 0.6326], ["Si", 0.6657, 0.3373, 0.6321], ["Si", 0.8296, 0.6707, 0.6316], ["Si", 0.84, 0.1754, 0.6312], ["C", 0.1673, 0.6736, 0.6163], ["C", 0.334, 0.0027, 0.6168], ["C", 0.166, 0.1664, 0.6164], ["C", 0.3325, 0.5021, 0.6161], ["C", 0.4997, 0.8393, 0.6168], ["C", 0.4984, 0.3345, 0.6168], ["C", 0.666, 0.6702, 0.6153], ["C", 0.8341, 0.0053, 0.6157], ["C", 0.6697, 0.1724, 0.6176], ["C", 0.834, 0.5039, 0.6185], ["C", 0.9974, 0.8335, 0.6161], ["C", 0.0018, 0.3408, 0.6156], ["Si", 0.1665, 0.6679, 0.573], ["Si", 0.3335, 0.0002, 0.5732], ["Si", 0.1668, 0.1664, 0.5727], ["Si", 0.333, 0.5003, 0.5727], ["Si", 0.4996, 0.8347, 0.573], ["Si", 0.4996, 0.333, 0.573], ["Si", 0.6668, 0.6672, 0.5724], ["Si", 0.8336, 0.0012, 0.5724], ["Si", 0.6672, 0.1679, 0.5735], ["Si", 0.8335, 0.5005, 0.5737], ["Si", 0.9994, 0.8328, 0.5727], ["Si", 0.0001, 0.335, 0.5727], ["C", 0.1667, 0.5, 0.5583], ["C", 0.3333, 0.8333, 0.5583], ["C", 0.1667, 1.0, 0.5583], ["C", 0.3333, 0.3333, 0.5583], ["C", 0.5, 0.6667, 0.5583], ["C", 0.5, 0.1667, 0.5583], ["C", 0.6667, 0.5, 0.5583], ["C", 0.8333, 0.8333, 0.5583], ["C", 0.6667, 1.0, 0.5583], ["C", 0.8333, 0.3333, 0.5583], ["C", 0.0, 0.6667, 0.5583], ["C", 0.0, 0.1667, 0.5583], ["Si", 0.1667, 0.5, 0.5148], ["Si", 0.3333, 0.8333, 0.5148], ["Si", 0.1667, 1.0, 0.5148], ["Si", 0.3333, 0.3333, 0.5148], ["Si", 0.5, 0.6667, 0.5148], ["Si", 0.5, 0.1667, 0.5148], ["Si", 0.6667, 0.5, 0.5148], ["Si", 0.8333, 0.8333, 0.5148], ["Si", 0.6667, 1.0, 0.5148], ["Si", 0.8333, 0.3333, 0.5148], ["Si", 0.0, 0.6667, 0.5148], ["Si", 0.0, 0.1667, 0.5148], ["C", 0.1667, 0.6667, 0.5003], ["C", 0.3333, 0.0, 0.5003], ["C", 0.1667, 0.1667, 0.5003], ["C", 0.3333, 0.5, 0.5003], ["C", 0.5, 0.8333, 0.5003], ["C", 0.5, 0.3333, 0.5003], ["C", 0.6667, 0.6667, 0.5003], ["C", 0.8333, 0.0, 0.5003], ["C", 0.6667, 0.1667, 0.5003], ["C", 0.8333, 0.5, 0.5003], ["C", 0.0, 0.8333, 0.5003], ["C", 0.0, 0.3333, 0.5003], ["Si", 0.1667, 0.6667, 0.4568], ["Si", 0.3333, 0.0, 0.4568], ["Si", 0.1667, 0.1667, 0.4568], ["Si", 0.3333, 0.5, 0.4568], ["Si", 0.5, 0.8333, 0.4568], ["Si", 0.5, 0.3333, 0.4568], ["Si", 0.6667, 0.6667, 0.4568], ["Si", 0.8333, 0.0, 0.4568], ["Si", 0.6667, 0.1667, 0.4568], ["Si", 0.8333, 0.5, 0.4568], ["Si", 0.0, 0.8333, 0.4568], ["Si", 0.0, 0.3333, 0.4568], ["C", 1.0, 0.5, 0.4425], ["C", 0.1667, 0.8333, 0.4425], ["C", 0.0, 0.0, 0.4425], ["C", 0.1667, 0.3333, 0.4425], ["C", 0.3333, 0.6667, 0.4425], ["C", 0.3333, 0.1667, 0.4425], ["C", 0.5, 0.5, 0.4425], ["C", 0.6667, 0.8333, 0.4425], ["C", 0.5, 1.0, 0.4425], ["C", 0.6667, 0.3333, 0.4425], ["C", 0.8333, 0.6667, 0.4425], ["C", 0.8333, 0.1667, 0.4425], ["Si", 1.0, 0.5, 0.3989], ["Si", 0.1667, 0.8333, 0.3989], ["Si", 0.0, 0.0, 0.3989], ["Si", 0.1667, 0.3333, 0.3989], ["Si", 0.3333, 0.6667, 0.3989], ["Si", 0.3333, 0.1667, 0.3989], ["Si", 0.5, 0.5, 0.3989], ["Si", 0.6667, 0.8333, 0.3989], ["Si", 0.5, 1.0, 0.3989], ["Si", 0.6667, 0.3333, 0.3989], ["Si", 0.8333, 0.6667, 0.3989], ["Si", 0.8333, 0.1667, 0.3989], ["C", 0.1667, 0.6667, 0.3844], ["C", 0.3333, 0.0, 0.3844], ["C", 0.1667, 0.1667, 0.3844], ["C", 0.3333, 0.5, 0.3844], ["C", 0.5, 0.8333, 0.3844], ["C", 0.5, 0.3333, 0.3844], ["C", 0.6667, 0.6667, 0.3844], ["C", 0.8333, 0.0, 0.3844], ["C", 0.6667, 0.1667, 0.3844], ["C", 0.8333, 0.5, 0.3844], ["C", 0.0, 0.8333, 0.3844], ["C", 0.0, 0.3333, 0.3844], ["H", 0.1667, 0.6667, 0.3597], ["H", 0.3333, 0.0, 0.3597], ["H", 0.1667, 0.1667, 0.3597], ["H", 0.3333, 0.5, 0.3597], ["H", 0.5, 0.8333, 0.3597], ["H", 0.5, 0.3333, 0.3597], ["H", 0.6667, 0.6667, 0.3597], ["H", 0.8333, 0.0, 0.3597], ["H", 0.6667, 0.1667, 0.3597], ["H", 0.8333, 0.5, 0.3597], ["H", 0.0, 0.8333, 0.3597], ["H", 0.0, 0.3333, 0.3597], ["Si", 0.9987, 0.504, 0.9988], ["Si", 0.1656, 0.8392, 0.9986], ["Si", 0.9965, 0.0003, 0.9976], ["Si", 0.169, 0.3375, 0.9991], ["Si", 0.3289, 0.6647, 0.0007], ["Si", 0.3328, 0.1679, 0.9989], ["Si", 0.4987, 0.5002, 0.001], ["Si", 0.6685, 0.8333, 0.9994], ["Si", 0.5021, 0.9964, 0.9996], ["Si", 0.668, 0.3301, 0.0001], ["Si", 0.8337, 0.6669, 0.0028], ["Si", 0.8339, 0.1682, 1.0], ["C", 0.164, 0.6703, 0.0137], ["C", 0.335, 0.0021, 0.0131], ["C", 0.1655, 0.1674, 0.0131], ["C", 0.3328, 0.5009, 0.0153], ["C", 0.499, 0.8296, 0.0143], ["C", 0.5004, 0.3324, 0.0137], ["C", 0.6658, 0.6663, 0.0148], ["C", 0.8334, 0.0017, 0.014], ["C", 0.6663, 0.1642, 0.0149], ["C", 0.8327, 0.4983, 0.015], ["C", 0.0003, 0.837, 0.0146], ["C", 0.0016, 0.3376, 0.0133], ["Si", 0.1657, 0.6674, 0.0575], ["Si", 0.3335, 0.0005, 0.0573], ["Si", 0.1661, 0.1666, 0.0571], ["Si", 0.3331, 0.5001, 0.0582], ["Si", 0.5, 0.8326, 0.0577], ["Si", 0.4998, 0.3327, 0.0576], ["Si", 0.6662, 0.6668, 0.0581], ["Si", 0.8336, 0.0004, 0.0575], ["Si", 0.6665, 0.166, 0.058], ["Si", 0.8335, 0.4993, 0.0582], ["Si", 0.0006, 0.8347, 0.0578], ["Si", 0.0005, 0.3343, 0.0574], ["C", 0.1667, 0.5, 0.0723], ["C", 0.3333, 0.8333, 0.0723], ["C", 0.1667, 1.0, 0.0723], ["C", 0.3333, 0.3333, 0.0723], ["C", 0.5, 0.6667, 0.0723], ["C", 0.5, 0.1667, 0.0723], ["C", 0.6667, 0.5, 0.0723], ["C", 0.8333, 0.8333, 0.0723], ["C", 0.6667, 1.0, 0.0723], ["C", 0.8333, 0.3333, 0.0723], ["C", 0.0, 0.6667, 0.0723], ["C", 0.0, 0.1667, 0.0723], ["Si", 0.1667, 0.5, 0.1159], ["Si", 0.3333, 0.8333, 0.1159], ["Si", 0.1667, 1.0, 0.1159], ["Si", 0.3333, 0.3333, 0.1159], ["Si", 0.5, 0.6667, 0.1159], ["Si", 0.5, 0.1667, 0.1159], ["Si", 0.6667, 0.5, 0.1159], ["Si", 0.8333, 0.8333, 0.1159], ["Si", 0.6667, 1.0, 0.1159], ["Si", 0.8333, 0.3333, 0.1159], ["Si", 0.0, 0.6667, 0.1159], ["Si", 0.0, 0.1667, 0.1159], ["C", 0.1667, 0.6667, 0.1304], ["C", 0.3333, 0.0, 0.1304], ["C", 0.1667, 0.1667, 0.1304], ["C", 0.3333, 0.5, 0.1304], ["C", 0.5, 0.8333, 0.1304], ["C", 0.5, 0.3333, 0.1304], ["C", 0.6667, 0.6667, 0.1304], ["C", 0.8333, 0.0, 0.1304], ["C", 0.6667, 0.1667, 0.1304], ["C", 0.8333, 0.5, 0.1304], ["C", 0.0, 0.8333, 0.1304], ["C", 0.0, 0.3333, 0.1304], ["Si", 0.1667, 0.6667, 0.1738], ["Si", 0.3333, 0.0, 0.1738], ["Si", 0.1667, 0.1667, 0.1738], ["Si", 0.3333, 0.5, 0.1738], ["Si", 0.5, 0.8333, 0.1738], ["Si", 0.5, 0.3333, 0.1738], ["Si", 0.6667, 0.6667, 0.1738], ["Si", 0.8333, 0.0, 0.1738], ["Si", 0.6667, 0.1667, 0.1738], ["Si", 0.8333, 0.5, 0.1738], ["Si", 0.0, 0.8333, 0.1738], ["Si", 0.0, 0.3333, 0.1738], ["C", 1.0, 0.5, 0.1882], ["C", 0.1667, 0.8333, 0.1882], ["C", 0.0, 0.0, 0.1882], ["C", 0.1667, 0.3333, 0.1882], ["C", 0.3333, 0.6667, 0.1882], ["C", 0.3333, 0.1667, 0.1882], ["C", 0.5, 0.5, 0.1882], ["C", 0.6667, 0.8333, 0.1882], ["C", 0.5, 1.0, 0.1882], ["C", 0.6667, 0.3333, 0.1882], ["C", 0.8333, 0.6667, 0.1882], ["C", 0.8333, 0.1667, 0.1882], ["Si", 1.0, 0.5, 0.2318], ["Si", 0.1667, 0.8333, 0.2318], ["Si", 0.0, 0.0, 0.2318], ["Si", 0.1667, 0.3333, 0.2318], ["Si", 0.3333, 0.6667, 0.2318], ["Si", 0.3333, 0.1667, 0.2318], ["Si", 0.5, 0.5, 0.2318], ["Si", 0.6667, 0.8333, 0.2318], ["Si", 0.5, 1.0, 0.2318], ["Si", 0.6667, 0.3333, 0.2318], ["Si", 0.8333, 0.6667, 0.2318], ["Si", 0.8333, 0.1667, 0.2318], ["C", 0.1667, 0.6667, 0.2463], ["C", 0.3333, 0.0, 0.2463], ["C", 0.1667, 0.1667, 0.2463], ["C", 0.3333, 0.5, 0.2463], ["C", 0.5, 0.8333, 0.2463], ["C", 0.5, 0.3333, 0.2463], ["C", 0.6667, 0.6667, 0.2463], ["C", 0.8333, 0.0, 0.2463], ["C", 0.6667, 0.1667, 0.2463], ["C", 0.8333, 0.5, 0.2463], ["C", 0.0, 0.8333, 0.2463], ["C", 0.0, 0.3333, 0.2463], ["H", 0.1667, 0.6667, 0.2709], ["H", 0.3333, 0.0, 0.2709], ["H", 0.1667, 0.1667, 0.2709], ["H", 0.3333, 0.5, 0.2709], ["H", 0.5, 0.8333, 0.2709], ["H", 0.5, 0.3333, 0.2709], ["H", 0.6667, 0.6667, 0.2709], ["H", 0.8333, 0.0, 0.2709], ["H", 0.6667, 0.1667, 0.2709], ["H", 0.8333, 0.5, 0.2709], ["H", 0.0, 0.8333, 0.2709], ["H", 0.0, 0.3333, 0.2709], ["O", 0.7886, 0.4991, 0.7237], ["O", 0.941, 0.0233, 0.7752], ["O", 0.1966, 0.2435, 0.8561], ["Ta", 0.2685, 0.8269, 0.7529], ["O", 0.3238, 0.1167, 0.8199], ["O", 0.9292, 0.0657, 0.898], ["Ta", 0.6575, 0.5066, 0.8783], ["O", 0.849, 0.0321, 0.7147], ["O", 0.6781, 0.8466, 0.6663], ["O", 0.988, 0.994, 0.9602], ["O", 0.081, 0.6432, 0.9093], ["O", 0.5005, 0.3917, 0.9079], ["O", 0.6487, 0.3418, 0.6705], ["O", 0.84, 0.6627, 0.9656], ["O", 0.0922, 0.5373, 0.8321], ["Ta", 0.7961, 0.2881, 0.9318], ["Ta", 0.2858, 0.6633, 0.8216], ["O", 0.2541, 0.4343, 0.9061], ["O", 0.9763, 0.8645, 0.7227], ["O", 0.6771, 0.6902, 0.7201], ["O", 0.7562, 0.6664, 0.9096], ["Ta", 0.6415, 0.5165, 0.6986], ["Ta", 0.3394, 0.3391, 0.8236], ["O", 0.2723, 0.6856, 0.7805], ["O", 0.1561, 0.2638, 0.7993], ["O", 0.3247, 0.1731, 0.9601], ["O", 0.6627, 0.1419, 0.9089], ["O", 0.0316, 0.5261, 0.6697], ["O", 0.1287, 0.8606, 0.774], ["Ta", 0.4972, 0.1824, 0.7904], ["Hf", 0.878, 0.402, 0.8262], ["O", 0.3558, 0.9941, 0.9135], ["O", 0.4501, 0.3328, 0.7873], ["Hf", 0.9323, 0.8389, 0.7756], ["O", 0.5096, 0.0368, 0.6698], ["Hf", 0.5032, 0.923, 0.9199], ["O", 0.6678, 0.6725, 0.8572], ["O", 0.9946, 0.5131, 0.9598], ["Ta", 0.1448, 0.9939, 0.6992], ["O", 0.1702, 0.9795, 0.8766], ["Ta", 0.1894, 0.6113, 0.7008], ["O", 0.9871, 0.9828, 0.6676], ["Ta", 0.9206, 0.6428, 0.9287], ["Ta", 0.1779, 0.9379, 0.8373], ["O", 0.8829, 0.2657, 0.7882], ["O", 0.1623, 0.8549, 0.961], ["Ta", 0.3462, 0.3519, 0.9339], ["O", 0.7879, 0.4547, 0.9115], ["O", 0.51, 0.981, 0.9629], ["Ta", 0.8067, 0.8601, 0.6973], ["O", 0.3066, 0.0128, 0.7227], ["O", 0.1875, 0.3566, 0.9616], ["Hf", 0.4936, 0.1714, 0.6996], ["Ta", 0.9583, 0.1599, 0.8057], ["O", 0.9592, 0.2611, 0.8476], ["O", 0.4952, 0.3505, 0.7162], ["O", 0.7938, 0.4865, 0.8542], ["O", 0.814, 0.9923, 0.83], ["O", 0.3579, 0.7777, 0.7209], ["O", 0.1636, 0.4398, 0.7165], ["Ta", 0.1949, 0.9972, 0.9257], ["O", 0.836, 0.181, 0.9623], ["O", 0.5143, 0.5122, 0.6669], ["O", 0.4203, 0.9872, 0.7773], ["O", 0.3256, 0.6657, 0.667], ["O", 0.8112, 0.6754, 0.6696], ["O", 0.8724, 0.4993, 0.7862], ["O", 0.1298, 0.1541, 0.7134], ["O", 0.3036, 0.65, 0.9634], ["O", 0.5029, 0.3961, 0.8495], ["O", 0.3256, 0.1517, 0.6701], ["O", 0.9926, 0.357, 0.9107], ["O", 0.4815, 0.4845, 0.9636], ["O", 0.65, 0.2406, 0.8158], ["Ta", 0.1911, 0.5635, 0.9269], ["O", 0.998, 0.8429, 0.9161], ["Ta", 0.0131, 0.2399, 0.7005], ["O", 0.344, 0.7171, 0.9071], ["O", 0.8662, 0.1899, 0.6683], ["O", 0.2611, 0.8202, 0.8381], ["Hf", 0.8117, 0.8789, 0.9255], ["Ta", 0.815, 0.3807, 0.7505], ["O", 0.1469, 0.3155, 0.6663], ["O", 0.901, 0.3037, 0.726], ["O", 0.6139, 0.23, 0.7494], ["Ta", 0.063, 0.2445, 0.8852], ["O", 0.6501, 0.8788, 0.904], ["O", 0.3487, 0.5204, 0.8249], ["O", 0.6815, 0.8325, 0.9625], ["O", 0.9895, 0.8642, 0.8214], ["Ta", 0.6732, 0.7988, 0.8275], ["O", 0.7197, 0.7392, 0.7913], ["O", 0.4999, 0.8001, 0.8273], ["O", 0.1947, 0.1754, 0.914], ["O", 0.1562, 0.8567, 0.6693], ["O", 0.0958, 0.6718, 0.7302], ["O", 0.6825, 0.3203, 0.963]]}, "structure_after_r2scan": {"lattice_angstrom": [[9.228, 5.328, 0.0], [-9.228, 5.328, 0.0], [0.0, 0.0, 43.454]], "sites_fractional": [["Si", 0.0062, 0.5049, 0.6319], ["Si", 0.1659, 0.8363, 0.6309], ["Si", 0.9971, 0.9964, 0.6291], ["Si", 0.165, 0.3318, 0.6296], ["Si", 0.3334, 0.6677, 0.6299], ["Si", 0.3325, 0.1644, 0.6312], ["Si", 0.5002, 0.5019, 0.6299], ["Si", 0.6665, 0.8351, 0.629], ["Si", 0.5026, 0.0045, 0.6322], ["Si", 0.6662, 0.3346, 0.6318], ["Si", 0.8304, 0.6679, 0.6314], ["Si", 0.8403, 0.1718, 0.6312], ["C", 0.1678, 0.6709, 0.6162], ["C", 0.3346, 0.0006, 0.6166], ["C", 0.1663, 0.1641, 0.6165], ["C", 0.333, 0.4996, 0.6162], ["C", 0.5004, 0.8366, 0.6168], ["C", 0.4989, 0.3325, 0.6168], ["C", 0.6662, 0.6679, 0.6154], ["C", 0.8343, 0.0025, 0.6158], ["C", 0.6704, 0.1699, 0.6176], ["C", 0.8344, 0.5014, 0.6184], ["C", 0.9978, 0.8312, 0.6159], ["C", 0.0021, 0.3378, 0.6157], ["Si", 0.1666, 0.6675, 0.5729], ["Si", 0.3336, 0.9999, 0.5731], ["Si", 0.1668, 0.1659, 0.5727], ["Si", 0.3332, 0.4998, 0.5727], ["Si", 0.4998, 0.8343, 0.573], ["Si", 0.4995, 0.3325, 0.573], ["Si", 0.6667, 0.6668, 0.5724], ["Si", 0.8336, 0.0007, 0.5725], ["Si", 0.6675, 0.1674, 0.5734], ["Si", 0.8336, 0.5, 0.5736], ["Si", 0.9993, 0.8323, 0.5726], ["Si", 0.0001, 0.3344, 0.5727], ["C", 0.1667, 0.5, 0.5583], ["C", 0.3333, 0.8333, 0.5583], ["C", 0.1667, 1.0, 0.5583], ["C", 0.3333, 0.3333, 0.5583], ["C", 0.5, 0.6667, 0.5583], ["C", 0.5, 0.1667, 0.5583], ["C", 0.6667, 0.5, 0.5583], ["C", 0.8333, 0.8333, 0.5583], ["C", 0.6667, 1.0, 0.5583], ["C", 0.8333, 0.3333, 0.5583], ["C", 0.0, 0.6667, 0.5583], ["C", 0.0, 0.1667, 0.5583], ["Si", 0.1667, 0.5, 0.5148], ["Si", 0.3333, 0.8333, 0.5148], ["Si", 0.1667, 1.0, 0.5148], ["Si", 0.3333, 0.3333, 0.5148], ["Si", 0.5, 0.6667, 0.5148], ["Si", 0.5, 0.1667, 0.5148], ["Si", 0.6667, 0.5, 0.5148], ["Si", 0.8333, 0.8333, 0.5148], ["Si", 0.6667, 1.0, 0.5148], ["Si", 0.8333, 0.3333, 0.5148], ["Si", 0.0, 0.6667, 0.5148], ["Si", 0.0, 0.1667, 0.5148], ["C", 0.1667, 0.6667, 0.5003], ["C", 0.3333, 0.0, 0.5003], ["C", 0.1667, 0.1667, 0.5003], ["C", 0.3333, 0.5, 0.5003], ["C", 0.5, 0.8333, 0.5003], ["C", 0.5, 0.3333, 0.5003], ["C", 0.6667, 0.6667, 0.5003], ["C", 0.8333, 0.0, 0.5003], ["C", 0.6667, 0.1667, 0.5003], ["C", 0.8333, 0.5, 0.5003], ["C", 0.0, 0.8333, 0.5003], ["C", 0.0, 0.3333, 0.5003], ["Si", 0.1667, 0.6667, 0.4568], ["Si", 0.3333, 0.0, 0.4568], ["Si", 0.1667, 0.1667, 0.4568], ["Si", 0.3333, 0.5, 0.4568], ["Si", 0.5, 0.8333, 0.4568], ["Si", 0.5, 0.3333, 0.4568], ["Si", 0.6667, 0.6667, 0.4568], ["Si", 0.8333, 0.0, 0.4568], ["Si", 0.6667, 0.1667, 0.4568], ["Si", 0.8333, 0.5, 0.4568], ["Si", 0.0, 0.8333, 0.4568], ["Si", 0.0, 0.3333, 0.4568], ["C", 1.0, 0.5, 0.4425], ["C", 0.1667, 0.8333, 0.4425], ["C", 0.0, 0.0, 0.4425], ["C", 0.1667, 0.3333, 0.4425], ["C", 0.3333, 0.6667, 0.4425], ["C", 0.3333, 0.1667, 0.4425], ["C", 0.5, 0.5, 0.4425], ["C", 0.6667, 0.8333, 0.4425], ["C", 0.5, 1.0, 0.4425], ["C", 0.6667, 0.3333, 0.4425], ["C", 0.8333, 0.6667, 0.4425], ["C", 0.8333, 0.1667, 0.4425], ["Si", 1.0, 0.5, 0.3989], ["Si", 0.1667, 0.8333, 0.3989], ["Si", 0.0, 0.0, 0.3989], ["Si", 0.1667, 0.3333, 0.3989], ["Si", 0.3333, 0.6667, 0.3989], ["Si", 0.3333, 0.1667, 0.3989], ["Si", 0.5, 0.5, 0.3989], ["Si", 0.6667, 0.8333, 0.3989], ["Si", 0.5, 1.0, 0.3989], ["Si", 0.6667, 0.3333, 0.3989], ["Si", 0.8333, 0.6667, 0.3989], ["Si", 0.8333, 0.1667, 0.3989], ["C", 0.1667, 0.6667, 0.3844], ["C", 0.3333, 0.0, 0.3844], ["C", 0.1667, 0.1667, 0.3844], ["C", 0.3333, 0.5, 0.3844], ["C", 0.5, 0.8333, 0.3844], ["C", 0.5, 0.3333, 0.3844], ["C", 0.6667, 0.6667, 0.3844], ["C", 0.8333, 0.0, 0.3844], ["C", 0.6667, 0.1667, 0.3844], ["C", 0.8333, 0.5, 0.3844], ["C", 0.0, 0.8333, 0.3844], ["C", 0.0, 0.3333, 0.3844], ["H", 0.1667, 0.6667, 0.3597], ["H", 0.3333, 0.0, 0.3597], ["H", 0.1667, 0.1667, 0.3597], ["H", 0.3333, 0.5, 0.3597], ["H", 0.5, 0.8333, 0.3597], ["H", 0.5, 0.3333, 0.3597], ["H", 0.6667, 0.6667, 0.3597], ["H", 0.8333, 0.0, 0.3597], ["H", 0.6667, 0.1667, 0.3597], ["H", 0.8333, 0.5, 0.3597], ["H", 0.0, 0.8333, 0.3597], ["H", 0.0, 0.3333, 0.3597], ["Si", 0.9977, 0.5008, 0.9995], ["Si", 0.1654, 0.8361, 0.9994], ["Si", 0.9941, 0.996, 0.9979], ["Si", 0.1689, 0.3361, 0.9989], ["Si", 0.3285, 0.6634, 0.001], ["Si", 0.3326, 0.1643, 0.9992], ["Si", 0.4979, 0.4974, 0.0008], ["Si", 0.6653, 0.8312, 0.9992], ["Si", 0.5015, 0.9949, 0.0004], ["Si", 0.6678, 0.3275, 0.0], ["Si", 0.8335, 0.6648, 0.0023], ["Si", 0.8333, 0.165, 0.0008], ["C", 0.1634, 0.6675, 0.014], ["C", 0.3344, 0.9998, 0.0136], ["C", 0.1647, 0.1652, 0.0125], ["C", 0.3328, 0.4994, 0.0151], ["C", 0.4978, 0.8278, 0.0146], ["C", 0.5003, 0.3303, 0.0136], ["C", 0.6654, 0.6646, 0.0141], ["C", 0.8315, 0.9982, 0.0142], ["C", 0.6662, 0.1629, 0.0152], ["C", 0.8317, 0.4967, 0.0148], ["C", 0.9995, 0.834, 0.0147], ["C", 0.0015, 0.3349, 0.0134], ["Si", 0.1656, 0.6669, 0.0577], ["Si", 0.3334, 0.0001, 0.0575], ["Si", 0.1659, 0.1663, 0.057], ["Si", 0.3331, 0.4999, 0.0581], ["Si", 0.4999, 0.8321, 0.0579], ["Si", 0.5, 0.3323, 0.0576], ["Si", 0.666, 0.6664, 0.0579], ["Si", 0.833, 0.9995, 0.0576], ["Si", 0.6664, 0.1658, 0.0581], ["Si", 0.8332, 0.499, 0.0581], ["Si", 0.0003, 0.834, 0.0579], ["Si", 0.0007, 0.3339, 0.0575], ["C", 0.1667, 0.5, 0.0723], ["C", 0.3333, 0.8333, 0.0723], ["C", 0.1667, 1.0, 0.0723], ["C", 0.3333, 0.3333, 0.0723], ["C", 0.5, 0.6667, 0.0723], ["C", 0.5, 0.1667, 0.0723], ["C", 0.6667, 0.5, 0.0723], ["C", 0.8333, 0.8333, 0.0723], ["C", 0.6667, 1.0, 0.0723], ["C", 0.8333, 0.3333, 0.0723], ["C", 0.0, 0.6667, 0.0723], ["C", 0.0, 0.1667, 0.0723], ["Si", 0.1667, 0.5, 0.1159], ["Si", 0.3333, 0.8333, 0.1159], ["Si", 0.1667, 1.0, 0.1159], ["Si", 0.3333, 0.3333, 0.1159], ["Si", 0.5, 0.6667, 0.1159], ["Si", 0.5, 0.1667, 0.1159], ["Si", 0.6667, 0.5, 0.1159], ["Si", 0.8333, 0.8333, 0.1159], ["Si", 0.6667, 1.0, 0.1159], ["Si", 0.8333, 0.3333, 0.1159], ["Si", 0.0, 0.6667, 0.1159], ["Si", 0.0, 0.1667, 0.1159], ["C", 0.1667, 0.6667, 0.1304], ["C", 0.3333, 0.0, 0.1304], ["C", 0.1667, 0.1667, 0.1304], ["C", 0.3333, 0.5, 0.1304], ["C", 0.5, 0.8333, 0.1304], ["C", 0.5, 0.3333, 0.1304], ["C", 0.6667, 0.6667, 0.1304], ["C", 0.8333, 0.0, 0.1304], ["C", 0.6667, 0.1667, 0.1304], ["C", 0.8333, 0.5, 0.1304], ["C", 0.0, 0.8333, 0.1304], ["C", 0.0, 0.3333, 0.1304], ["Si", 0.1667, 0.6667, 0.1738], ["Si", 0.3333, 0.0, 0.1738], ["Si", 0.1667, 0.1667, 0.1738], ["Si", 0.3333, 0.5, 0.1738], ["Si", 0.5, 0.8333, 0.1738], ["Si", 0.5, 0.3333, 0.1738], ["Si", 0.6667, 0.6667, 0.1738], ["Si", 0.8333, 0.0, 0.1738], ["Si", 0.6667, 0.1667, 0.1738], ["Si", 0.8333, 0.5, 0.1738], ["Si", 0.0, 0.8333, 0.1738], ["Si", 0.0, 0.3333, 0.1738], ["C", 1.0, 0.5, 0.1882], ["C", 0.1667, 0.8333, 0.1882], ["C", 0.0, 0.0, 0.1882], ["C", 0.1667, 0.3333, 0.1882], ["C", 0.3333, 0.6667, 0.1882], ["C", 0.3333, 0.1667, 0.1882], ["C", 0.5, 0.5, 0.1882], ["C", 0.6667, 0.8333, 0.1882], ["C", 0.5, 1.0, 0.1882], ["C", 0.6667, 0.3333, 0.1882], ["C", 0.8333, 0.6667, 0.1882], ["C", 0.8333, 0.1667, 0.1882], ["Si", 1.0, 0.5, 0.2318], ["Si", 0.1667, 0.8333, 0.2318], ["Si", 0.0, 0.0, 0.2318], ["Si", 0.1667, 0.3333, 0.2318], ["Si", 0.3333, 0.6667, 0.2318], ["Si", 0.3333, 0.1667, 0.2318], ["Si", 0.5, 0.5, 0.2318], ["Si", 0.6667, 0.8333, 0.2318], ["Si", 0.5, 1.0, 0.2318], ["Si", 0.6667, 0.3333, 0.2318], ["Si", 0.8333, 0.6667, 0.2318], ["Si", 0.8333, 0.1667, 0.2318], ["C", 0.1667, 0.6667, 0.2463], ["C", 0.3333, 0.0, 0.2463], ["C", 0.1667, 0.1667, 0.2463], ["C", 0.3333, 0.5, 0.2463], ["C", 0.5, 0.8333, 0.2463], ["C", 0.5, 0.3333, 0.2463], ["C", 0.6667, 0.6667, 0.2463], ["C", 0.8333, 0.0, 0.2463], ["C", 0.6667, 0.1667, 0.2463], ["C", 0.8333, 0.5, 0.2463], ["C", 0.0, 0.8333, 0.2463], ["C", 0.0, 0.3333, 0.2463], ["H", 0.1667, 0.6667, 0.2709], ["H", 0.3333, 0.0, 0.2709], ["H", 0.1667, 0.1667, 0.2709], ["H", 0.3333, 0.5, 0.2709], ["H", 0.5, 0.8333, 0.2709], ["H", 0.5, 0.3333, 0.2709], ["H", 0.6667, 0.6667, 0.2709], ["H", 0.8333, 0.0, 0.2709], ["H", 0.6667, 0.1667, 0.2709], ["H", 0.8333, 0.5, 0.2709], ["H", 0.0, 0.8333, 0.2709], ["H", 0.0, 0.3333, 0.2709], ["O", 0.7898, 0.4885, 0.7241], ["O", 0.9427, 0.0024, 0.7754], ["O", 0.1958, 0.2233, 0.8565], ["Ta", 0.2754, 0.8141, 0.7531], ["O", 0.326, 0.0964, 0.8196], ["O", 0.931, 0.0481, 0.8986], ["Ta", 0.6614, 0.4889, 0.8784], ["O", 0.8512, 0.0236, 0.715], ["O", 0.6794, 0.8424, 0.6666], ["O", 0.9785, 0.9826, 0.9606], ["O", 0.0869, 0.6303, 0.9102], ["O", 0.5046, 0.3793, 0.9087], ["O", 0.65, 0.3371, 0.6704], ["O", 0.84, 0.6611, 0.9648], ["O", 0.0953, 0.5179, 0.8317], ["Ta", 0.7937, 0.2735, 0.9324], ["Ta", 0.2888, 0.6442, 0.8212], ["O", 0.2528, 0.4155, 0.9055], ["O", 0.9793, 0.8556, 0.7224], ["O", 0.6791, 0.6816, 0.7198], ["O", 0.7615, 0.6527, 0.9087], ["Ta", 0.6434, 0.5083, 0.6983], ["Ta", 0.3406, 0.3189, 0.8242], ["O", 0.2675, 0.666, 0.7802], ["O", 0.1567, 0.2406, 0.7996], ["O", 0.3272, 0.1654, 0.9602], ["O", 0.6607, 0.1225, 0.9106], ["O", 0.0314, 0.52, 0.6694], ["O", 0.1363, 0.8476, 0.7753], ["Ta", 0.5, 0.1668, 0.7905], ["Hf", 0.8816, 0.3813, 0.8262], ["O", 0.3587, 0.9683, 0.9138], ["O", 0.4528, 0.3168, 0.788], ["Hf", 0.9369, 0.82, 0.7756], ["O", 0.5087, 0.0296, 0.6696], ["Hf", 0.5086, 0.8986, 0.923], ["O", 0.6668, 0.6496, 0.8568], ["O", 0.9931, 0.506, 0.9604], ["Ta", 0.1473, 0.9856, 0.6991], ["O", 0.1767, 0.9605, 0.8761], ["Ta", 0.1898, 0.6019, 0.7001], ["O", 0.9883, 0.9777, 0.6677], ["Ta", 0.9253, 0.6306, 0.9292], ["Ta", 0.1812, 0.9165, 0.8368], ["O", 0.8835, 0.2442, 0.7883], ["O", 0.1633, 0.8489, 0.9615], ["Ta", 0.3486, 0.3393, 0.934], ["O", 0.793, 0.4429, 0.9112], ["O", 0.5096, 0.9803, 0.9638], ["Ta", 0.8084, 0.8525, 0.6972], ["O", 0.309, 0.0045, 0.7225], ["O", 0.188, 0.3571, 0.9608], ["Hf", 0.4936, 0.164, 0.6991], ["Ta", 0.9591, 0.139, 0.806], ["O", 0.9591, 0.2417, 0.8479], ["O", 0.4981, 0.3443, 0.7165], ["O", 0.7941, 0.4645, 0.8538], ["O", 0.8174, 0.9703, 0.8305], ["O", 0.3621, 0.7611, 0.7217], ["O", 0.1619, 0.4314, 0.7167], ["Ta", 0.2022, 0.9816, 0.9252], ["O", 0.8373, 0.1735, 0.963], ["O", 0.5152, 0.5068, 0.6672], ["O", 0.4273, 0.9726, 0.7764], ["O", 0.3276, 0.6627, 0.6668], ["O", 0.8133, 0.6704, 0.6695], ["O", 0.8792, 0.4835, 0.7864], ["O", 0.1323, 0.1468, 0.7132], ["O", 0.3063, 0.6517, 0.9634], ["O", 0.5016, 0.3721, 0.8507], ["O", 0.3273, 0.1476, 0.6701], ["O", 0.9914, 0.3397, 0.9113], ["O", 0.4791, 0.4779, 0.9633], ["O", 0.6519, 0.222, 0.8158], ["Ta", 0.1934, 0.5466, 0.928], ["O", 0.0032, 0.831, 0.9162], ["Ta", 0.0149, 0.2313, 0.7003], ["O", 0.3499, 0.6938, 0.9074], ["O", 0.867, 0.1825, 0.6684], ["O", 0.2659, 0.8001, 0.8383], ["Hf", 0.8128, 0.8632, 0.9264], ["Ta", 0.8152, 0.3682, 0.7505], ["O", 0.1498, 0.3133, 0.6665], ["O", 0.9011, 0.2913, 0.7262], ["O", 0.6142, 0.2193, 0.7495], ["Ta", 0.0637, 0.227, 0.886], ["O", 0.6548, 0.8637, 0.9032], ["O", 0.3505, 0.4995, 0.8248], ["O", 0.6682, 0.8295, 0.9615], ["O", 0.9906, 0.8416, 0.8217], ["Ta", 0.6766, 0.7772, 0.8267], ["O", 0.7249, 0.7168, 0.791], ["O", 0.504, 0.7792, 0.8244], ["O", 0.1976, 0.1589, 0.9141], ["O", 0.1574, 0.8517, 0.6687], ["O", 0.1013, 0.6719, 0.7285], ["O", 0.6835, 0.3148, 0.9628]]}, "definitions": "The barrier for holes is the channel's valence edge less the insulator's, and that for electrons is the insulator's conduction edge less the channel's. By our own rule, the glass's valence edge passes over one filled level for every 20 anions, which in oxides usually puts it 0.2 to 0.7 eV under the highest, and with nitrogen can put it further. Its conduction edge passes over up to as many empty levels that are spread over fewer than ten atoms.", "run_times": ["r²SCAN and HSE06 on the channel's crystal (8 atoms): 8 s on 16 vCPUs (Intel Xeon).", "melt, quench and vibrations of the glass with PET-MAD, 6 runs (102 atoms): 1,448 to 2,273 s each on 4 vCPUs (AMD EPYC).", "r²SCAN relaxation of the glass in the DFT code, 6 runs (102 atoms): 154 to 651 s each on 16 vCPUs (AMD EPYC, Intel Xeon).", "levels of the glass in the DFT code, once with HSE06 and twice with dielectric-dependent PBE0, 6 runs (102 atoms): 283 to 591 s each on 16 vCPUs (AMD EPYC, Intel Xeon).", "melt and quench of the insulator on the channel with PET-MAD, 10 runs (265 atoms): 803 to 2,076 s each on 16 vCPUs (AMD EPYC, Intel Xeon).", "r²SCAN relaxation of the stack in the DFT code, 10 runs (361 atoms): 167 to 781 s each on 16 vCPUs (AMD EPYC, Intel Xeon)."]}